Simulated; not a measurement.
{"material": "amorphous Al₇₃Si₁₆Zr₁₁ oxide", "family": "silicate glasses and oxynitrides", "design": {"base": "Al", "second": "Zr", "second_percent": 11, "third": "Si", "third_percent": 16, "fourth": null, "fourth_percent": 0, "nitrogen": 0}, "nominal_atomic_percent": {"Al": 27.7, "O": 62.05, "Si": 6.07, "Zr": 4.17}, "method": "One cell of this glass, which learned potentials quenched from the melt and DFT then relaxed. One cell's values scatter about the glass's. Springs kept the hot anions from pairing. So fast a quench leaves more disorder than a real glass has, and the composition may really crystallise or unmix. VASP then calculated the cells in r²SCAN+rVV10 at one k-point, without spin. A learned potential proposes how the ions follow a strain or a field, and directions in which it slides are pinned. That can leave one cell's modulus a fifth too high. The moduli are Voigt's averages, an upper bound. Neighbours are counted within 1.32 times the cation's usual distance to its three nearest anions, and their means are over the cations. The mean bond length averages each kind of bond's median. The formation energy is from the elements' crystals and molecules, with no correction. The electrons' responses are plain r²SCAN's. The spectrum is of independent electrons on a finer mesh, with the empty bands raised by HSE06's shift. Tauc's line is fitted where α is 30,000 to 200,000 per cm, and no gap is given where it ends well below the cells' lowest transitions. The index is at 633 nm, from ε∞ in a finite field, with that spectrum's dispersion.", "check_against_measurements": {"summary": "Against measurements on dense films and bulk glasses of oxides and oxynitrides, this method's mean error, and its root-mean-square error in a change, were: density 1% low and 5% (45 cases); Young's modulus 18% low and 21% (29 cases); index 1% high and 3% (34 cases); dielectric constant κ 3% low and 37% (76 cases); Tauc gap 13% low and 23% (31 cases, and 1 with no value). Over amorphous materials of all sorts, they were 1% high and 2% for 50 bond lengths, and 1% high and 13% for 53 coordination numbers. No formation energy or thermal conductivity was compared.", "properties": {"density": {"bar": "met", "least_change_taken_as_resolved": "12%"}, "Young's modulus": {"bar": "missed, with an error in a change of 21% (23% among films), against a bar of 11% and 64% for predicting no change", "least_change_taken_as_resolved": "26%"}, "refractive index": {"bar": "missed, with an error in a change of 4.1% among films, against a bar of 3.5% and 19% for predicting no change", "least_change_taken_as_resolved": "7%"}, "dielectric constant κ": {"bar": "missed, with an error in a change of 37% (45% among films), against a bar of 15% and 90% for predicting no change", "least_change_taken_as_resolved": "45%"}, "Tauc gap": {"bar": "missed, with an error in a change of 23%, against a bar of 9% and 39% for predicting no change", "least_change_taken_as_resolved": "26%"}, "mean bond length": {"bar": "missed, with an error in a change of 2.7% among films, against a bar of 2% and 22% for predicting no change", "least_change_taken_as_resolved": "4%"}, "mean coordination number": {"bar": "missed, with an error in a change of 13% (15% among films), against a bar of 10% and 69% for predicting no change", "least_change_taken_as_resolved": "17%"}}}, "atoms_in_the_cell": {"Al": 28, "O": 64, "Si": 7, "Zr": 4}, "density_g_per_cm3": 3.287, "youngs_modulus_gpa": 133.171, "mean_coordination": 4.667, "mean_bond_length_angstrom": 1.834, "formation_energy_ev_per_atom": -3.21, "bulk_modulus_gpa": 101.65, "shear_modulus_gpa": 51.953, "failures": [], "structure_from_the_learned_potential": {"cubic_cell_side_angstrom": 10.581, "positions_angstrom": {"Al": [[3.723, 4.885, 9.954], [3.491, 3.71, 2.256], [8.602, 5.872, 9.765], [1.022, 10.09, 7.086], [7.769, 1.232, 10.085], [1.995, 5.975, 7.235], [5.772, 8.624, 1.318], [6.952, 4.946, 1.649], [8.075, 8.88, 10.127], [9.363, 9.075, 4.98], [5.441, 5.077, 4.28], [3.182, 6.254, 2.063], [9.382, 1.478, 5.143], [7.755, 2.74, 3.19], [0.724, 4.276, 9.008], [6.471, 3.822, 8.855], [4.761, 2.373, 6.467], [0.722, 2.474, 3.462], [3.189, 9.187, 2.095], [9.984, 7.773, 7.778], [8.067, 10.331, 7.274], [5.473, 1.077, 1.71], [4.61, 1.744, 9.615], [0.893, 8.967, 10.286], [10.246, 4.67, 6.144], [1.083, 2.167, 6.687], [6.552, 0.281, 4.52], [6.028, 6.441, 10.097]], "O": [[5.284, 1.031, 5.482], [2.89, 4.795, 0.941], [8.128, 10.343, 9.11], [7.804, 6.255, 0.721], [1.699, 6.329, 2.924], [0.178, 2.905, 5.182], [6.493, 7.494, 2.612], [6.265, 3.272, 7.136], [0.182, 4.088, 2.606], [6.014, 1.147, 10.572], [8.265, 0.003, 5.111], [0.588, 9.024, 5.377], [0.198, 6.217, 7.325], [4.633, 1.267, 7.911], [2.83, 2.56, 6.222], [2.148, 7.745, 9.996], [2.895, 9.089, 3.788], [8.851, 7.474, 9.099], [9.784, 8.82, 0.493], [0.021, 0.748, 6.285], [1.212, 0.585, 3.815], [4.603, 3.853, 5.284], [4.488, 2.45, 1.828], [10.326, 5.619, 4.701], [4.149, 5.175, 3.105], [3.074, 1.373, 10.257], [2.305, 5.014, 8.78], [8.629, 4.328, 6.777], [8.068, 3.547, 1.58], [0.489, 3.655, 7.425], [4.758, 3.534, 9.327], [5.855, 9.239, 4.494], [6.459, 9.695, 7.104], [6.744, 4.395, 3.344], [2.441, 3.271, 3.692], [4.362, 6.496, 9.396], [4.041, 9.215, 8.734], [0.887, 1.941, 1.724], [5.521, 5.172, 0.648], [0.576, 8.961, 8.369], [9.1, 1.274, 0.69], [2.935, 7.39, 7.398], [6.692, 1.258, 3.004], [7.03, 5.472, 8.969], [2.27, 5.108, 5.754], [7.466, 9.404, 1.23], [1.604, 1.054, 8.061], [1.606, 9.421, 1.41], [0.669, 0.18, 10.25], [8.158, 7.85, 4.382], [2.569, 10.219, 6.093], [7.85, 2.631, 4.99], [9.74, 9.388, 3.192], [4.036, 7.701, 1.568], [4.741, 10.054, 1.765], [8.346, 1.565, 7.109], [9.061, 8.879, 6.77], [6.296, 8.143, 10.212], [9.977, 4.827, 10.022], [5.819, 6.583, 5.026], [0.844, 2.772, 9.903], [7.745, 2.855, 9.464], [9.795, 6.41, 2.272], [9.456, 1.795, 3.311]], "Si": [[7.791, 2.993, 6.586], [1.817, 9.875, 4.636], [0.275, 5.644, 3.195], [3.348, 7.768, 8.924], [6.514, 7.792, 4.254], [2.949, 3.81, 5.159], [1.603, 1.33, 9.669]], "Zr": [[4.61, 10.017, 6.967], [8.655, 7.964, 2.229], [10.552, 0.108, 1.813], [9.96, 3.136, 0.897]]}}, "structure_relaxed_by_dft": {"cubic_cell_side_angstrom": 10.575, "positions_angstrom": {"Al": [[3.748, 4.889, 9.965], [3.476, 3.702, 2.256], [8.599, 5.867, 9.747], [1.021, 10.086, 7.09], [7.768, 1.238, 10.078], [2.004, 5.976, 7.236], [5.767, 8.624, 1.319], [6.933, 4.923, 1.625], [8.068, 8.878, 10.123], [9.359, 9.074, 4.975], [5.435, 5.071, 4.273], [3.166, 6.253, 2.064], [9.369, 1.482, 5.148], [7.751, 2.74, 3.186], [0.739, 4.276, 9.014], [6.461, 3.828, 8.842], [4.759, 2.369, 6.464], [0.724, 2.47, 3.467], [3.188, 9.181, 2.088], [9.98, 7.768, 7.772], [8.065, 10.325, 7.272], [5.472, 1.078, 1.71], [4.606, 1.737, 9.601], [0.884, 8.95, 10.285], [10.251, 4.663, 6.147], [1.085, 2.164, 6.687], [6.547, 0.281, 4.517], [6.031, 6.444, 10.081]], "O": [[5.288, 1.027, 5.482], [2.882, 4.793, 0.944], [8.124, 10.344, 9.106], [7.775, 6.237, 0.701], [1.685, 6.335, 2.921], [0.176, 2.905, 5.184], [6.485, 7.492, 2.613], [6.259, 3.269, 7.127], [0.181, 4.083, 2.618], [6.013, 1.155, 10.566], [8.252, 0.003, 5.107], [0.589, 9.02, 5.372], [0.207, 6.217, 7.327], [4.625, 1.264, 7.902], [2.828, 2.55, 6.217], [2.137, 7.731, 9.995], [2.908, 9.087, 3.785], [8.847, 7.474, 9.092], [9.768, 8.803, 0.496], [0.02, 0.746, 6.278], [1.215, 0.585, 3.805], [4.605, 3.837, 5.271], [4.495, 2.454, 1.842], [10.319, 5.621, 4.709], [4.133, 5.173, 3.106], [3.077, 1.365, 10.258], [2.321, 5.014, 8.781], [8.634, 4.33, 6.778], [8.064, 3.537, 1.575], [0.505, 3.657, 7.427], [4.75, 3.526, 9.308], [5.852, 9.236, 4.49], [6.458, 9.68, 7.109], [6.731, 4.391, 3.326], [2.436, 3.265, 3.691], [4.363, 6.507, 9.392], [4.034, 9.228, 8.75], [0.893, 1.944, 1.724], [5.5, 5.15, 0.613], [0.576, 8.954, 8.369], [9.104, 1.281, 0.679], [2.938, 7.4, 7.392], [6.692, 1.252, 3.001], [7.026, 5.476, 8.945], [2.279, 5.107, 5.756], [7.458, 9.414, 1.235], [1.595, 1.052, 8.062], [1.601, 9.405, 1.415], [0.665, 0.172, 10.254], [8.154, 7.851, 4.383], [2.569, 10.218, 6.095], [7.847, 2.643, 4.982], [9.735, 9.377, 3.196], [4.036, 7.693, 1.567], [4.733, 10.053, 1.758], [8.343, 1.56, 7.088], [9.063, 8.883, 6.767], [6.299, 8.144, 10.207], [9.974, 4.825, 10.016], [5.816, 6.571, 5.032], [0.851, 2.772, 9.906], [7.737, 2.852, 9.436], [9.767, 6.389, 2.261], [9.454, 1.79, 3.311]], "Si": [[7.788, 2.999, 6.582], [1.824, 9.869, 4.634], [0.262, 5.644, 3.195], [3.346, 7.773, 8.926], [6.508, 7.784, 4.258], [2.951, 3.806, 5.157], [1.6, 1.326, 9.673]], "Zr": [[4.606, 10.0, 6.961], [8.642, 7.959, 2.228], [10.549, 0.113, 1.818], [9.963, 3.143, 0.898]]}}, "run_times": ["melt and quench on the learned potential PET-MAD-S 1.6, 6 runs (100 to 103 atoms): 4,053 to 4,191 s each on 4 vCPUs (AMD EPYC).", "r²SCAN+rVV10 relaxation in VASP, 6 runs (100 to 103 atoms): 223 to 374 s each on 16 vCPUs (AMD EPYC, Intel Xeon).", "r²SCAN response to a field in VASP, 4 runs (100 to 103 atoms): 814 to 1,077 s each on 16 vCPUs (AMD EPYC, Intel Xeon).", "r²SCAN+rVV10 force constants in VASP, 4 runs (100 to 103 atoms): 515 to 651 s each on 16 vCPUs (AMD EPYC).", "r²SCAN+rVV10 elastic constants in VASP, 6 runs (100 to 103 atoms): 518 to 1,221 s each on 16 vCPUs (AMD EPYC, Intel Xeon).", "HSE06 levels in VASP, 4 runs (100 to 103 atoms): 98 to 170 s each on 16 vCPUs (AMD EPYC).", "r²SCAN optical spectrum in VASP, 4 runs (100 to 103 atoms): 366 to 879 s each on 16 vCPUs (AMD EPYC, Intel Xeon)."]}